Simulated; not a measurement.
{"formula": "YCoO3", "space_group": "Pnma", "property": "effective masses", "method": {"name": "r²SCAN+U without spin–orbit coupling or phonons, as the bare bands' conductivity masses, averaged over each edge's carriers at 300 K", "program": "The DFT code and BoltzTraP2 26.3.1"}, "notes": ["A carrier's mass is the harmonic mean over directions.", "The distance to the next band is the least at one k-point, among the states within 0.1 eV of the edge.", "Coordinates of k are in the reciprocal axes of the conventional cell.", "The remaining notes are on the crystal's structure and ground state.", "A real form can lie above another if it is made at high pressure or temperature. DFT can also misrank two forms, as r²SCAN puts rutile above anatase, and hcp Co above bcc.", "In a compound of low-spin Fe, Co or Ni without moments, the gap in r²SCAN+U can be too wide as well as too narrow."], "caution": "Some of these results are doubtful; see the notes after them.", "values": {"electron_mass_mₑ": 1.4, "electron_masses_by_direction_mₑ": {"along c": 0.93, "along a": 0.95, "along b": 10}, "electron_density_of_states_mass_mₑ": 3.0, "effective_density_of_conduction_states_at_300_K_per_cm3": 1.3e+20, "conduction_bottom_at": "Γ", "distance_to_the_next_conduction_band_eV": 0.0, "hole_mass_mₑ": 6.1, "hole_masses_by_direction_mₑ": {"along a": 4.9, "along b": 5.7, "along c": 9.0}, "hole_density_of_states_mass_mₑ": 19, "effective_density_of_valence_states_at_300_K_per_cm3": 2.1e+21, "valence_top_at": "zone-boundary point k = (0.5, 0, 0.5)", "distance_to_the_next_valence_band_eV": 0.0}, "structure": {"cell": {"a": 5.405, "b": 7.372, "c": 5.144}, "sites": [["Y", "4c", 0.0678, 0.25, 0.4825], ["Co", "4a", 0, 0, 0], ["O", "4c", 0.4737, 0.25, 0.5961], ["O", "8d", 0.2004, 0.5488, 0.6956]], "relaxed_in": "r²SCAN+U (U = 2.3 eV on Co)", "starting_structure": "a calculated one from the Materials Project"}, "ground_state": {"method": "r²SCAN+U", "program": "dft", "energy_above_hull_meV_per_atom": 17, "magnetic_order": "none"}, "notes_on_the_results": {"notes": ["Two bands meet at the valence top, to within 5 meV.", "HSE06 puts the conduction bottom near k = (0, 0.19, 0), so the electrons' masses may differ from these.", "HSE06 puts the valence top near k = (0, 0.19, 0), so the holes' masses may differ from these.", "The remaining notes are on the crystal's structure and ground state.", "The crystal's relaxation began in space group P-1 with 20 atoms in the primitive cell, and ended within 0.03 Å of the higher symmetry of space group Pnma.", "The crystal lies 17 meV per atom above another structure of this formula, one from our own calculations in space group P2_1/m."], "on_the_method": {"known_error": "We have no test on bands as narrow as its holes', whose masses depend strongly on the functional and the U, and whose real carriers often hop as small polarons."}}, "run_times": {"this_property": ["r²SCAN+U single point with band energies, 5 runs (20 atoms, 200 k-points): from 13 s (bands at 60 k-points) to 29 s (bands at 320 k-points) on 16 vCPUs, summing to 1.8 min.", "r²SCAN+U single point with band energies (20 atoms, 200 k-points, bands at 1 k-point): 25 s on 4 vCPUs (AMD EPYC).", "BoltzTraP2, band interpolation and Boltzmann transport (20 atoms, 11 bands, 561 irreducible k-points): 7 s on 4 vCPUs (Intel Xeon).", "Together these used 30 vCPU-minutes."]}}